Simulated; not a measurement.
{"formula": "MgAg2Ga", "space_group": "Fm-3m", "property": "surface energy and work function", "of": {"face": "(1 0 0)", "termination": "half a plane of Ag, with MgGa at 1.62 Å beneath it as cut"}, "method": {"name": "r²SCAN on a slab", "program": "dft", "known_error": "In our r²SCAN tests, work functions were 0.2 eV too low on average and up to 0.7 (37 faces of 16 crystals), and five elements' mean surface energies within 21% of measurement; compounds' are untested."}, "notes": ["The surface stress is rough: in our test on one face of a metal, it went from 0.8 to 1.9 N/m with the mesh and the thickness.", "The cut leaves half of one plane on each side, and a face that ends in a whole plane can have very different values.", "The cut breaks 19.1 Ag–Ag (3.24 Å), 19.1 Ag–Ga (2.80 Å), 19.1 Mg–Ag (2.80 Å) and 9.5 Mg–Ga (3.24 Å) bonds per nm², for the two new faces together.", "The slab is bare and stoichiometric. A learned potential (PET-OMat) chose its cut and starting positions, from which r²SCAN relaxed it. A reconstruction may have been missed, and no other thickness was tried."], "values": {"surface_energy_J_per_m2": 1.02, "work_function_eV": 4.22, "tensile_surface_stress_averaged_over_directions_N_per_m": 1.1, "outer_atoms_move_out_from_slab_middle_A": {"Ag": -0.32}}, "structure": {"cell": {"a": 6.477}, "sites": [["Mg", "4a", 0, 0, 0], ["Ag", "8c", 0.25, 0.25, 0.25], ["Ga", "4b", 0.5, 0.5, 0.5]], "relaxed_in": "r²SCAN", "starting_structure": "a calculated one from the Open Quantum Materials Database", "slab": {"atoms": 40, "thickness_A": 16.2, "surface_cell": {"a": 4.58, "b": 9.16, "gamma": 90.0}}}, "ground_state": {"method": "r²SCAN", "program": "dft", "energy_above_hull_meV_per_atom": 8, "magnetic_order": "none"}, "notes_on_the_results": {"notes": ["Another cut of this face gives 1.04 J/m², as the mean of its two sides."]}, "run_times": {"this_property": ["The learned potential PET-OMat, first guess at the structure, which DFT may not use (4 atoms): 12 s on 4 vCPUs (AMD EPYC).", "The learned potential PET-OMat, screening and relaxations of candidate slabs, 3 runs (at most 112 atoms): from 29 s (1 face) to 3.5 min (8 faces) on 16 vCPUs (AMD EPYC), summing to 4.8 min.", "r²SCAN relaxation in a fixed cell, 5 runs (cell with vacuum): from 16 s (16 atoms, 64 k-points, 5 steps) to 45 s (40 atoms, 32 k-points, 4 steps) on 16 vCPUs (AMD EPYC), summing to 2.4 min.", "r²SCAN single point, 6 runs: from 20 s (20 atoms, 144 k-points, cell with vacuum) to 41 s (32 atoms, 84 k-points, cell with vacuum) on 16 vCPUs (AMD EPYC), summing to 3.0 min.", "r²SCAN single point, 4 runs: from 28 s (4 atoms, 2,592 k-points) to 47 s (4 atoms, 3,132 k-points) on 4 vCPUs, summing to 2.4 min.", "Together these used 2.9 vCPU-hours.", "These runs were for 5 cuts of its faces together."]}}